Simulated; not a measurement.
{"formula": "CoCr2O4", "space_group": "Fd-3m", "property": "the electronic and static permittivities, Born charges and optical vibrations at Γ", "method": {"name": "the dielectric response, starting from the crystal as relaxed in r²SCAN+rVV10", "program": "our DFT code", "run_in": "PBEsol+U", "as_run": ["Perturbation theory here doesn't take r²SCAN+rVV10 with spin, so the crystal was relaxed again in PBEsol+U, with a U of 3.32 eV on Co and 2.8 eV on Cr. Its cell is then 1.1% larger, and its gap on the k-mesh is 2.21 eV."], "in_general": "Perturbation theory gives the electronic permittivity and Born charges, without dispersion corrections. Where it can't take the ground state's functional, the crystal is relaxed in another. Harmonic vibrations give the ions' part. Against measurements, r²SCAN's electronic permittivity was typically 5% off (HSE06's 2%), at worst 31% high or 66% low, and the top frequency 3%. Across 120 crystals, r²SCAN's static permittivity was typically 4% off below 20, and 21% above. Our DFT code gives the electrons' response and force constants. A repeat uses VASP. Our own scripts take slopes where VASP gives only forces or Berry phases, impose symmetry and sum rules, find the modes, and apply Gonze and Lee's formulas.", "caveats": ["In our tests on other crystals, without a U, PBEsol's electronic permittivity was typically 10% above measurement, and more at narrow gaps."]}, "notes": ["Our DFT code calculated the response to a field and the vibrations at Γ by perturbation theory in PBEsol+U, for the relaxed crystal, in its magnetic order."], "structure": {"origin_choice": 2, "cell": {"a": 8.292}, "sites": [["Co", "8a", 0.125, 0.125, 0.125], ["Cr", "16d", 0.5, 0.5, 0.5], ["O", "32e", 0.2613, 0.2613, 0.2613]], "relaxed_in": "r²SCAN+rVV10", "starting_structure": "a measured one from the Crystallography Open Database"}, "values": {"electronic_permittivity": 6.08, "static_permittivity": 11.2, "refractive_index": 2.466, "birefringence": 0, "lowest_optical_vibration_at_Γ_in_cm⁻¹": 192, "highest_vibration_at_Γ_without_the_longitudinal_shift_in_cm⁻¹": 664, "highest_vibration_at_Γ_with_the_longitudinal_shift_in_cm⁻¹": 672}, "notes_on_the_results": {"notes": ["Perturbation theory here doesn't take r²SCAN+rVV10 with spin, so the crystal was relaxed again in PBEsol+U, with a U of 3.32 eV on Co and 2.8 eV on Cr. Its cell is then 1.1% larger, and its gap on the k-mesh is 2.21 eV. In our tests on other crystals, without a U, PBEsol's electronic permittivity was typically 10% above measurement, and more at narrow gaps.", "Electronic permittivity ε∞, with the ions held: 6.08. Well below the gap and above the vibrations, the mean gives a refractive index of 2.466.", "Born charges in e, as means over directions: Co +2.41, Cr +3.10 (principal values +2.61, +2.61 and +4.08), O −2.15.", "Static permittivity, with the ions free and the cell held: 11.2. Of the 5.14 that the ions add to the mean, 3.53 comes from the vibration at 481 cm⁻¹ (kinetic energy 66% O and 34% Cr), 0.73 from that at 583 cm⁻¹ (80% O and 19% Cr) and 0.67 from that at 208 cm⁻¹ (60% Co, 27% Cr and 13% O). The polar vibrations' mean frequency, weighted by what each adds and taken over inverse squares, is 387 cm⁻¹.", "Optical vibrations at Γ, without the longitudinal shift, in cm⁻¹: 192 (×3), 196 (×3), 208* (×3), 323 (×2), 387* (×3), 426 (×3), 450 (×2), 452 (×3), 477 (×2), 481* (×3), 494, 499 (×3), 582 (×3), 583* (×3), 635, 664. Those marked * are infrared-active. The lowest one's kinetic energy is 94% Co, and the highest one's 100% O. With the field that a long polar wave brings, the highest frequency in any direction is 672 cm⁻¹, and that vibration's kinetic energy is 73% O and 24% Cr."]}, "run_times": {"this_calculation": ["Our DFT code, PBEsol+U single point, 5 runs (14 atoms, spin-polarised): from 5 s (4×4×4 k-mesh, light settings) to 24 s (7×7×7 k-mesh) on 4 vCPUs (AMD EPYC), summing to 56 s.", "Our DFT code, PBEsol+U search for the lowest filling of the orbitals, 2 runs (14 atoms, 16 k-points, spin-polarised, light settings): 5 s each on 4 vCPUs (AMD EPYC).", "Our DFT code, PBEsol+U relaxation (14 atoms, 4×4×4 k-mesh, spin-polarised, 4 steps): 32 s on 4 vCPUs (AMD EPYC).", "Our DFT code, PBEsol+U single point with band energies, 4 runs (14 atoms, 7×7×7 k-mesh, spin-polarised): from 15 s (bands at 15 k-points) to 18 s (bands at 34 k-points) on 4 vCPUs (AMD EPYC), summing to 65 s.", "Our DFT code, PBEsol+U DFPT Γ-point phonons, permittivity and Born charges with their ground state (14 atoms, 5×5×5 k-mesh, spin-polarised): 95 s on 16 vCPUs (AMD EPYC).", "Together these used 36 vCPU-minutes."]}}